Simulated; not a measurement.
{"formula": "Ta6S", "space_group": "C2/c", "property": "lattice thermal conductivity", "of": {"temperature_K": 300}, "method": {"name": "the phonons' Boltzmann equation with three-phonon, four-phonon and isotope scattering but none by electrons, and wave-like tunnelling between branches, on forces from r²SCAN", "program": "The DFT code, phono3py 4.13 and FourPhonon 1.3, with our own scripts for the force constants", "known_error": "In our test on six metals, against the lattice's part in published calculations that have the electrons' scattering, three came within 15% and three were about 2 to 4 times too high, and four carbides and nitrides that we checked for their high values were 4 to 9 times too high."}, "notes": ["The conductivity is a mean over directions, for the perfect lattice as it is at 0 K, whether or not that survives to this temperature.", "The force constants were fitted to the forces in 70 randomly displaced supercells, without the long-range forces of Born charges, which need a gap.", "In r²SCAN the crystal has no gap, or one of under 0.1 eV. Heat that electrons carry, which is most of a good metal's, is left out, and so is their scattering of phonons. In our test, InAs, InSb and black phosphorus, whose calculated gaps are under 0.1 eV, came within 13% of their measured conductivities. Cu, TiC and θ-TaN came within 15% of the lattice's part in published calculations that have that scattering, but W was 4 times as high. Al was about 2 to 3.5 times as high as published even without it. TiN, HfN, TaC and NbC, which were checked for their high values, were 4 to 9 times as high as published lattice parts.", "The strongest bonds set the cubic forces' share, which says little of a loosely held atom.", "The carriers' medians are weighted by the heat that each mode carries, and that of the free path needn't be the product of the other two. These medians follow whichever modes still carry the heat, so more scattering can raise them.", "Branches are counted from the lowest at each wavevector.", "The phonons' mesh has 198 wavevectors, and a listed mode's share of the heat is that of all its equivalent wavevectors together. The modes nearest Γ also stand for the longer waves that the mesh misses, so their shares, and those of the lowest frequencies, depend on the mesh.", "Tunnelling between branches is in the conductivity, and is left out of the shares of the heat and of the medians.", "An element's sites are numbered in the order in which the structure lists them.", "The heat capacity and the diffusivity too are the vibrations' alone.", "The supercells' electrons are smeared by 0.2 eV, which weakens any anomaly that comes from the Fermi surface.", "Wavevectors q are in the reciprocal axes of the conventional cell.", "The values leave out spin–orbit coupling."], "caution": "Some of these results are doubtful; see the notes after them.", "structure": {"cell": {"a": 14.2, "b": 5.275, "c": 14.835, "beta": 118.08}, "sites": [["Ta", "8f", 0.0363, 0.1476, 0.1742], ["Ta", "8f", 0.0631, 0.3369, 0.5943], ["Ta", "8f", 0.106, 0.319, 0.8174], ["Ta", "8f", 0.1609, 0.1595, 0.0459], ["Ta", "8f", 0.2111, 0.1478, 0.3969], ["Ta", "8f", 0.2477, 0.4076, 0.2518], ["S", "8f", 0.1089, 0.4138, 0.4565]], "relaxed_in": "r²SCAN", "starting_structure": "a measured one from the Crystallography Open Database"}, "values": {"conductivity_W_per_m_K": 6.7, "conductivity_by_axis_W_per_m_K": {"a": 6.9, "b": 7.8, "c": 5.8}, "principal_conductivities_W_per_m_K": [5.5, 6.9, 7.8], "isotopically_pure_conductivity_W_per_m_K": 6.7, "conductivity_in_100_nm_grains_W_per_m_K": 4.0, "conductivity_by_axis_within_one_100_nm_grain_W_per_m_K": {"a": 3.8, "b": 5.0, "c": 3.4}, "frequency_below_which_heat_is_carried_in_100_nm_grains_cm-1": {"50%": 67, "90%": 178}, "percent_of_heat_by_the_lowest_three_branches_in_100_nm_grains": 36, "lattice_thermal_diffusivity_mm2_per_s": 3.0, "isochoric_heat_capacity_MJ_per_m3_K": 2.23, "heat_carriers": {"median_free_path_nm": 57, "median_speed_km_per_s": 2.1, "median_lifetime_ps": 29, "percent_of_heat_capacity_that_carries_half_the_heat": 0.97}, "frequency_below_which_heat_is_carried_cm-1": {"50%": 49, "90%": 138}, "percent_of_heat_by_frequency_cm-1": {"0 to 20": 5, "20 to 40": 26, "40 to 60": 29, "60 to 80": 16, "80 to 100": 6, "100 to 120": 5, "120 to 140": 4, "140 to 160": 2, "160 to 180": 1, "180 to 200": 2, "over 200": 4}, "percent_of_heat_by_branch": {"1": 14, "2": 20, "3": 16, "4": 10, "5": 7, "6": 3, "7 to 84": 29}, "modes_that_carry_the_most_heat": [{"branch": 3, "at": "q = (1/3, 0, 0)", "equivalent_wavevectors": 2, "frequency_cm-1": 41, "speed_km_per_s": 4.4, "lifetime_ps": 72, "percent_of_heat": 3.8}, {"branch": 3, "at": "q = (1/3, 1/11, 0)", "equivalent_wavevectors": 4, "frequency_cm-1": 47, "speed_km_per_s": 4.1, "lifetime_ps": 45, "percent_of_heat": 3.2}, {"branch": 3, "at": "q = (0, 1/11, 0)", "equivalent_wavevectors": 2, "frequency_cm-1": 25, "speed_km_per_s": 4.2, "lifetime_ps": 110, "percent_of_heat": 3.2}, {"branch": 4, "at": "q = (0, 0, 1/3)", "equivalent_wavevectors": 2, "frequency_cm-1": 40, "speed_km_per_s": 3.8, "lifetime_ps": 64, "percent_of_heat": 2.6}, {"branch": 2, "at": "q = (0, 1/11, 0)", "equivalent_wavevectors": 2, "frequency_cm-1": 14, "speed_km_per_s": 2.5, "lifetime_ps": 220, "percent_of_heat": 2.1}, {"branch": 2, "at": "q = (1/3, 1/11, 0)", "equivalent_wavevectors": 4, "frequency_cm-1": 26, "speed_km_per_s": 2.4, "lifetime_ps": 70, "percent_of_heat": 1.8}, {"branch": 4, "at": "q = (1/3, 1/11, −1/3)", "equivalent_wavevectors": 4, "frequency_cm-1": 49, "speed_km_per_s": 3.5, "lifetime_ps": 34, "percent_of_heat": 1.8}, {"branch": 2, "at": "q = (0, 1/11, 1/3)", "equivalent_wavevectors": 4, "frequency_cm-1": 26, "speed_km_per_s": 2.5, "lifetime_ps": 62, "percent_of_heat": 1.7}], "heat_capacity_weighted_anharmonic_linewidth_percent_of_frequency": 0.53, "cubic_forces_at_classical_thermal_displacements_percent_of_harmonic": 12, "four_phonon_percent_of_heat_carrying_phonons_scattering": 3, "tunnelling_percent_of_conductivity": 2}, "ground_state": {"method": "r²SCAN", "program": "dft", "energy_above_hull_meV_per_atom": 0, "magnetic_order": "none"}, "notes_on_the_results": {"notes": ["Its phonons live so long that scattering by electrons, which is left out, may well dominate. So the conductivity may be several times too high, and fall too fast with temperature.", "The direction of the lowest principal value lies 1° from the normal to a and b.", "The conductivity would be 3% higher without four-phonon scattering, and 1% lower in the relaxation-time approximation.", "Our own correction for the longest sound waves, which phono3py's mesh samples poorly, gives 14% of the conductivity.", "The grains' walls are taken to scatter every phonon. The conductivity in grains includes 0.17 W/(m K) of tunnelling, which was calculated again with the walls' scattering added to the modes' widths. The values by axis within one grain include tunnelling.", "By the fitted force constants, the lowest optical mode at Γ is 45 cm⁻¹, moving the atoms mostly along b, with 98% of its kinetic energy on Ta (23% on Ta3 and 23% on Ta1); and the lowest mode of the waves that double the cell, at q = (0, 0, 1/2), is 27 cm⁻¹, moving the atoms mostly along b, with 97% of its kinetic energy on Ta (18% on Ta3 and 18% on Ta1). Under 40 cm⁻¹ the fit can be off by tens of cm⁻¹, and can hide a weak instability. A mode can be low because its atoms are heavy, so these shares needn't show which atom is held most loosely.", "A separate calculation of its harmonic spectrum, by frozen waves, found no imaginary mode at its own wavevectors."]}, "run_times": {"this_property": ["Drawing of randomly displaced supercells: 3 s on 4 vCPUs (AMD EPYC).", "r²SCAN single point, 74 runs: from 62 s (84 atoms, 16 k-points) to 7.1 min (140 atoms, 30 k-points) on 16 vCPUs, summing to 2.7 h.", "phono3py and FourPhonon, phonon Boltzmann transport with three-phonon scattering and randomly sampled four-phonon processes, after a fit of force constants to given forces (28 atoms, 198 three-phonon q-points): 13 min on 16 vCPUs (AMD EPYC).", "Together these used 46 vCPU-hours."]}}